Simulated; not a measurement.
{"formula": "Ag3TaS4", "space_group": "P-43m", "property": "Pockels effect", "method": {"name": "r²SCAN perturbation theory for χ⁽²⁾, the Raman tensors and the Born charges, and r²SCAN+rVV10 finite displacements for the vibrations at Γ, in a clamped cell at 0 K and at low optical frequency", "program": "The DFT code, with our own scripts for combining those by Veithen, Gonze and Ghosez's formula", "known_error": "In our tests on ten bulk crystals with gaps over 1.5 eV in r²SCAN, a main entry was typically 16% from the measured one and 0.6 to 1.3 times it, but three or four times off against films of AlN and GaN, and other entries were rougher."}, "notes": ["r is in Voigt's notation, with x, y and z along a, b and c. Symmetry gives the entries that aren't listed, and all change sign in the inverted crystal.", "Each largest value is over all polarisations of the light and directions of the field. The field's sense, which isn't given, is the one that makes r positive, and its parts' signs follow that.", "A field E changes the refractive index n by −n³rE/2.", "A direction in square brackets is a lattice vector's.", "The values leave out spin–orbit coupling.", "The remaining notes are on the crystal's structure and ground state.", "r²SCAN+rVV10 puts Cu's and Ag's filled d levels too high, so such a compound's gap is typically 0.6 to 1.1 eV too narrow, and can close."], "values": {"largest_r_pm_per_V": 0.34, "largest_n3r_pm_per_V": 3.28, "largest_n3r_over_the_permittivity_along_the_field_pm_per_V": 0.67, "of_the_largest_r": {"light_polarised": "along [111]", "field": "along [111]", "electrons_part_pm_per_V": 0.63, "ions_part_pm_per_V": -0.3, "clamped_permittivity_along_the_field": 4.91, "vibrations_that_give_most": [{"frequency_cm-1": 94, "part_pm_per_V": -0.19, "kinetic_energy": "73% on Ag and 24% on Ta"}, {"frequency_cm-1": 124, "part_pm_per_V": -0.08, "kinetic_energy": "65% on Ag, 25% on Ta and 11% on S"}, {"frequency_cm-1": 259, "part_pm_per_V": -0.06, "kinetic_energy": "86% on S and 10% on Ag"}]}, "r_pm_per_V": {"r41": 0.29}, "electrons_parts_pm_per_V": {"r41": 0.55}, "ions_parts_pm_per_V": {"r41": -0.26}, "refractive_index": 2.135}, "structure": {"cell": {"a": 6.015}, "sites": [["Ag", "3c", 0, 0.5, 0.5], ["Ta", "1b", 0.5, 0.5, 0.5], ["S", "4e", 0.2762, 0.2762, 0.2762]], "relaxed_in": "r²SCAN+rVV10", "starting_structure": "a calculated one, made by putting other elements into a structure from the Materials Project or the Crystallography Open Database and relaxing it with the learned potential PET-OMat"}, "ground_state": {"method": "r²SCAN+rVV10", "program": "dft", "energy_above_hull_meV_per_atom": 34, "magnetic_order": "none"}, "notes_on_the_results": {"notes": ["The electrons' response keeps r²SCAN's own gap, which is about 2.1 eV on its k-mesh, though a mesh can miss the band edges. The cell is clamped, as above its acoustic resonances, so the part that a piezoelectric strain adds is left out.", "The product n³r is largest for about the same light and field as r.", "The ratio of n³r to the clamped permittivity along the field is largest for about the same light and field as r."]}, "run_times": {"this_property": ["r²SCAN DFPT Raman tensors and χ⁽²⁾ with their ground state (8 atoms, 4×4×4 k-mesh, further k-points of its own for the field's response): 21 s on 16 vCPUs (AMD EPYC).", "r²SCAN+rVV10 finite-difference Γ-point phonons with their ground state (8 atoms, 5×5×5 k-mesh): 33 s on 16 vCPUs (AMD EPYC).", "r²SCAN DFPT permittivity and Born charges with their ground state (8 atoms, 5×5×5 k-mesh, further k-points of its own for the field's response): 20 s on 4 vCPUs (AMD EPYC).", "Together these used 16 vCPU-minutes."]}}